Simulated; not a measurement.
{"subject": "a clean grain boundary", "material": "Zr (hcp)", "boundary": "(11-25)[1-100] symmetric tilt boundary", "method": "Plane-wave PAW DFT in our DFT code, at 0 K, without vibrations or spin–orbit coupling. The cell is a periodic bicrystal of 60 atoms, with two equivalent boundaries about 13 Å apart. r²SCAN relaxed its atoms (to 0.01 eV/Å, from a shaken start in place of the program's test for saddles) and its third vector, with the other two held at r²SCAN's bulk lattice. The boundary's energy is the bicrystal's excess over the perfect crystal, on the same k-points in the plane. The work of separation is the energy to part one boundary into two faces in the same repeat, so it has no plastic work and no larger reconstruction. The faces are as the cut leaves them, and may keep part of the boundary. r²SCAN relaxed the faces on a coarser mesh, and their energy is on the bicrystal's. The values in PBEsol and RPBE are single points on r²SCAN's structures, scaled evenly to each method's own bulk volume. The bicrystal's mesh has 64 k-points, a Gaussian smearing of 0.15 eV is extrapolated to none, and the smooth cutoff's middle is 450 eV in r²SCAN, 450 eV in PBEsol and 450 eV in RPBE. The search for lower electronic states was on for these energies.", "search": "Potentials only proposed the structures. 1,000 trials, many with annealing, varied the grains' slide and the boundary's number of atoms, in repeats of up to 2 coincidence cells. Most ran on the learned potential NEP89, and the learned potential PET-MAD ranked the best. The first two searches, which were independent, ended on the same energy. r²SCAN relaxed 6 candidates, and this is the lowest that ended soundly, or the simplest within 0.003 J/m² plus 0.7% of it. The cut is the weakest that the potential found among 43 flat and wavy ones, with the two weakest compared in r²SCAN.", "lab_check": "This sort missed its lab check, of clean boundaries in metals. The median of three of our higher-energy boundaries stood for a polycrystal. The energies were measured hot, and ours are at 0 K. Works of separation are unchecked.", "our_tests": "These are of samples from all our crystals. Of 62 boundaries searched again, about three times as long and from other seeds, 4 fell by 3 to 5% in energy and no other by over 1%. In 30, grains 1.7 times as thick changed the energy by 1.3% on average (at most 6.5%), and the excess volume by 0.03 Å (10% of its mean). Relaxing 13 again, with no symmetry and the program's own tolerances and test for saddles, left 12 within 0.5%, while one grain of the other transformed. On six, VASP's r²SCAN was within 3% of our DFT code's in the work of separation, and in the energy within 4%, or 0.003 J/m² for a twin of 0.02.", "doubts": ["In our r²SCAN single points the ω phase lies about 15 meV an atom below hcp, so an ω-like core would be favoured.", "Some of these results are doubtful; see the notes after them."], "geometry": {"relation": "The upper grain is the lower one turned by 180° about the boundary's normal.", "disorientation_deg": 65, "lower_grain's_directions": {"x": "[1-100]", "y": "[5 5 -10 -6]"}, "r²SCAN_lattice_constants_A": [3.245, 3.245, 5.154], "in_series": ["symmetric tilt about [1-100], at 65° (the tilt angle, which is 0° on (0001))"]}, "boundary_energy_J_m2": {"r²SCAN": 0.684, "PBEsol": 0.664, "RPBE": 0.663}, "work_of_separation_J_m2": {"r²SCAN": 3.2, "PBEsol": 3.32, "RPBE": 2.72}, "agreement": "The methods agree on the sign of the boundary's energy, and span 3% of r²SCAN's value. The methods agree on the sign of the work of separation, and span 19% of r²SCAN's value.", "r²SCAN_plain_faces": {"about": "r²SCAN relaxed the perfect crystal's slab, 14 Å thick or more and in its smallest repeat, at the flat cut on this plane that the potential found weakest. Where the grains' planes differ, it's the mean of their two slabs. The work to those faces is the work of that cleaving less the boundary's energy.", "work_of_cleaving_the_perfect_crystal_J_m2": 3.89, "work_of_separation_to_those_faces_J_m2": 3.21}, "r²SCAN_form": {"about": "A bond joins atoms within 3.9 Å. An atom is disturbed if its nearest shells, of twelve or more atoms, lie, as a root mean square, over a tenth of the shortest bond from their places in either grain. A hole's radius is the distance from its middle to the nearest nucleus. Counts are for one boundary.", "excess_volume_A3_per_A2": 0.1, "repeat_in_coincidence_cells": 1, "repeat's_area_A2": 54.0, "the_boundary's_plane_is": "no mirror or glide plane", "disturbed_atoms_per_nm2": 27.8, "net_bonds_missing_per_nm2": 7.4, "bonds_cut_in_separation_per_nm2": 40.7, "shortest_distances_A": {"bicrystal": {"Zr–Zr": 2.78}, "bulk": {"Zr–Zr": 3.19}}, "roomiest_hole's_radius_A": {"bicrystal": 2.31, "bulk": 2.27}}, "r²SCAN_sites": {"about": "The 12 most disturbed of the boundary's unlike sites, and then the bulk's.", "columns": ["element", "height_over_the_boundary_A", "in_each_repeat", "bonds", "shortest_bond_A", "mean_bond_A", "voronoi_volume_A3"], "rows": [["Zr", 0.56, 1, 9, 2.86, 3.05, 22.5], ["Zr", 0.69, 1, 11, 2.95, 3.31, 25.9], ["Zr", 0.51, 1, 11, 2.95, 3.19, 23.1], ["Zr", -0.83, 1, 11, 2.78, 3.16, 22.5], ["Zr", -1.0, 1, 11, 2.99, 3.19, 23.4], ["Zr", -1.14, 1, 12, 3.06, 3.31, 25.2], ["Zr", 0.61, 1, 14, 3.12, 3.34, 24.8], ["Zr", 2.22, 1, 11, 3.01, 3.19, 23.6], ["Zr", -2.2, 1, 11, 2.94, 3.17, 22.6], ["Zr", -2.74, 1, 13, 3.06, 3.37, 25.4], ["Zr", 1.93, 1, 11, 2.78, 3.17, 23.2], ["Zr", -2.36, 1, 12, 3.05, 3.23, 23.2], ["Zr", "bulk", null, 12, 3.19, 3.22, 23.5]]}, "r²SCAN_other_forms": [{"repeat_in_coincidence_cells": 2, "boundary_energy_J_m2": 0.711, "excess_volume_A3_per_A2": 0.05}, {"repeat_in_coincidence_cells": 2, "boundary_energy_J_m2": 0.748, "excess_volume_A3_per_A2": 0.06}], "r²SCAN_structure": {"about": "The relaxed bicrystal, in Cartesian Å. One boundary lies at z = 13.15, and the other at about 0.", "cell": [[5.621, 0.0, 0.0], [2.81, 9.611, 0.0], [0.0, 0.0, 26.308]], "atoms": ["Zr 3.40 1.47 0.51", "Zr 5.12 5.38 0.56", "Zr 2.29 6.77 0.61", "Zr 6.26 2.49 0.69", "Zr 5.08 8.31 1.93", "Zr 2.96 4.09 2.22", "Zr 7.92 9.57 2.50", "Zr 6.09 5.61 3.24", "Zr 2.32 1.35 3.48", "Zr 3.23 6.89 3.86", "Zr 5.21 2.74 4.01", "Zr 6.06 8.25 4.88", "Zr 2.33 4.13 5.23", "Zr 0.42 0.06 5.61", "Zr 5.12 5.44 6.09", "Zr 3.30 1.42 6.46", "Zr 2.39 6.91 7.05", "Zr 6.03 2.71 7.38", "Zr 5.08 8.27 7.81", "Zr 3.23 4.12 8.16", "Zr 7.93 9.60 8.71", "Zr 5.92 5.55 9.05", "Zr 2.30 1.32 9.46", "Zr 3.28 7.01 10.41", "Zr 5.13 2.79 10.51", "Zr 6.11 8.20 10.79", "Zr 2.28 4.13 10.96", "Zr 0.17 0.09 12.01", "Zr 5.50 5.53 12.15", "Zr 3.04 1.56 12.33", "Zr 5.03 8.15 13.66", "Zr 3.31 4.23 13.71", "Zr 6.14 2.84 13.77", "Zr 2.17 7.12 13.84", "Zr 3.36 1.30 15.08", "Zr 5.47 5.52 15.38", "Zr 0.51 0.04 15.66", "Zr 2.34 4.00 16.40", "Zr 6.11 8.26 16.63", "Zr 5.20 2.72 17.01", "Zr 3.22 6.87 17.17", "Zr 2.37 1.36 18.04", "Zr 6.10 5.48 18.39", "Zr 8.01 9.56 18.76", "Zr 3.31 4.17 19.25", "Zr 5.14 8.19 19.61", "Zr 6.04 2.70 20.20", "Zr 2.40 6.90 20.54", "Zr 3.35 1.34 20.97", "Zr 5.20 5.49 21.31", "Zr 0.50 0.01 21.87", "Zr 2.51 4.06 22.20", "Zr 6.13 8.29 22.61", "Zr 5.15 2.61 23.57", "Zr 3.30 6.82 23.66", "Zr 2.32 1.41 23.95", "Zr 6.16 5.48 24.11", "Zr 8.26 9.52 25.17", "Zr 2.93 4.08 25.31", "Zr 5.39 8.05 25.48"]}, "notes_on_the_results": {"doubts": ["With all its atoms free, the cleaved cell's thin grains or its second boundary changed, and r²SCAN's work of separation was 2.53 J/m². So the half of it around that boundary was held, which can leave the work a few per cent high.", "On the final mesh the cleaved cell has a force of 0.5 eV/Å left, counting its held atoms.", "The grains are distorted even in their middles (an atom's neighbours lie up to 0.19 Å from their places), so the two boundaries interact. ", "Its other forms may differ from it only in their grains' thickness.", "50% of the cell's atoms fit neither grain, so this is a wide layer, perhaps of another phase, whose energy needn't be a sharp boundary's and may depend on the cell.", "In r²SCAN the cleaved cell is spin-polarised."]}, "run_times": ["search for the boundary's low forms, on the learned potential NEP89 (in LAMMPS) and the learned potential PET-MAD, 2 runs: 279 to 388 s each on 16 vCPUs (AMD EPYC, Intel Xeon).", "r²SCAN relaxation of the bulk, in our DFT code (2 atoms): 30 s on 16 vCPUs (AMD EPYC).", "r²SCAN relaxation of one form of the boundary, with single points of it and of the perfect crystal, in our DFT code, 6 runs (58 to 126 atoms): 394 to 2,254 s each on 16 vCPUs (AMD EPYC, Intel Xeon, Intel Xeon 6975P-C).", "r²SCAN single points of the bicrystal and the perfect crystal, in our DFT code (60 atoms): 1,687 s on 16 vCPUs (Intel Xeon).", "search for the weakest cut, on the learned potential PET-MAD, 2 runs (60 atoms): 50 to 91 s each on 16 vCPUs (AMD EPYC, Intel Xeon).", "r²SCAN relaxation and single point of the cleaved cell, in our DFT code, 3 runs (60 atoms): 8,437 to 18,971 s each on 16 vCPUs (Intel Xeon).", "PBEsol relaxation of the bulk, in our DFT code (2 atoms): 18 s on 16 vCPUs (AMD EPYC).", "PBEsol single points of the bicrystal and the perfect crystal, in our DFT code (60 atoms): 22 s on one H100.", "PBEsol single point of the cleaved cell, in our DFT code (60 atoms): 23 s on one H100.", "RPBE relaxation of the bulk, in our DFT code (2 atoms): 19 s on 16 vCPUs (AMD EPYC).", "RPBE single points of the bicrystal and the perfect crystal, in our DFT code (60 atoms): 24 s on one H100.", "RPBE single point of the cleaved cell, in our DFT code (60 atoms): 40 s on one H100.", "r²SCAN single points of the bicrystal and the perfect crystal, in our DFT code, 2 runs (114 to 126 atoms): 80 to 89 s each on one H100.", "search for the perfect crystal's weakest flat cut, on the learned potential PET-MAD (34 atoms): 26 s on 8 vCPUs (AMD EPYC).", "r²SCAN relaxation and single point of the cleaved cell, in our DFT code (34 atoms): 97 s on one H100."]}